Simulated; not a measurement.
{"formula": "CuInW2O8", "space_group": "C2/c", "property": "point defect", "of": {"defect": "Nb on W's site"}, "method": {"name": "r²SCAN supercell at one k-point, searched from several starting structures in PBEsol, relaxed in VASP, given its energies by single points in our DFT code, corrected for its size, and set against HSE06's band edges", "program": "VASP 6.6.1 for the supercells' structures, with our DFT code for their energies, our DFT code for the band edges and the permittivity, and pydefect 0.10.1 for the correction", "known_error": "Twenty-four acceptors' levels were 0.26 eV from measured ones on average, and mostly too deep; formation energies were 0.5 eV off for Schottky and Frenkel pairs, nearly all in halides, and a like calculation of neutral oxygen vacancies was 0.8 eV off. All those tests but the oxygen vacancies' had VASP's energies for the supercells, and not our DFT code's. The cells weren't relaxed again in our DFT code, which would usually change the energies only slightly."}, "notes": ["Charges from +1 to −1 were calculated, in a supercell of 96 atoms whose images lie 9.9 Å apart. There, at one mean-value k-point, away from Γ, VASP relaxed eight defect structures with PBEsol, and then, with r²SCAN, the best at each charge that the defect held. A relaxation stops, often at its first step in the second functional, once it is predicted to gain under 4 meV more in the first or 8 meV in the second, and that gain is counted. One that runs out of steps may have up to 50 meV left. The size correction (after Kumagai and Oba) uses a static permittivity of 14 to 22 by axis.", "Where Nb has a partly filled d or f shell, its levels are less sure, since r²SCAN misplaces such a shell.", "Only the nearest neighbours are listed, so longer bonds may be left out.", "The remaining notes are on the crystal's structure and ground state.", "r²SCAN puts Cu's and Ag's filled d levels too high, so such a compound's gap is typically 0.8 to 1.5 eV too narrow, and can close."], "structure": {"cell": {"a": 9.583, "b": 11.667, "c": 4.97, "beta": 91.46}, "sites": [["Cu", "4e", 0, 0.1554, 0.25], ["In", "4e", 0, 0.6619, 0.25], ["W", "8f", 0.2412, 0.0883, 0.7474], ["O", "8f", 0.1187, 0.1877, 0.5963], ["O", "8f", 0.1292, 0.3178, 0.1024], ["O", "8f", 0.1454, 0.4474, 0.5618], ["O", "8f", 0.1419, 0.0502, 0.0563]], "relaxed_in": "r²SCAN", "starting_structure": "a measured one from the Crystallography Open Database"}, "values": {"host_band_gap_eV": 1.68, "stable_charges": [0, -1], "transition_levels": [{"charges": "0/-1", "above_valence_band_eV": 0.09, "below_conduction_band_eV": 1.59, "kind": "shallow acceptor"}], "formation_energy_with_fermi_level_at_valence_band_top_eV": {"0": 0.71, "-1": 0.8}, "formation_energy_with_fermi_level_in_mid_gap_eV": -0.04, "growth_for_these_energies": {"favours_the_defect": "most", "chemical_potentials_from_elements_at_0_K_eV": {"Nb": -7.06, "W": -5.21}, "in_equilibrium_with": ["solid CuO from the Materials Project", "solid WO₃ from the Materials Project", "solid InNbO₄ from the Materials Project"]}}, "ground_state": {"method": "r²SCAN", "program": "our DFT code", "energy_above_hull_meV_per_atom": 0, "magnetic_order": "none"}, "notes_on_the_results": {"notes": ["Aligned by the mean electrostatic potential, HSE06's valence-band top lies 0.67 eV below r²SCAN's, and its conduction-band bottom 0.21 eV above r²SCAN's, whose gap is 0.80 eV with the supercell's settings. These values leave out spin–orbit coupling, which hardly changes the ground state's gap. Unless it is said below, a deep level stays put while those edges move, so its depth changes by that edge's shift.", "The formation energies and levels are from single points in our DFT code with r²SCAN, at the same k-point, on the structures that VASP relaxed: the perfect cell's and the defect's at a charge of −1. The elements' energies are our DFT code's too, as the chemical potentials are. The structures, the spins, the orbitals that decide which states count and the band masses are VASP's. So are r²SCAN's own gap and band edges above.", "The level (0/−1) is shallow: no deeper state of its hole was found by a search that began in PBEsol, and a hydrogen-like model with a calculated band mass of 2.1 free-electron masses binds it by roughly 0.09 eV.", "At a charge of −1, it has 6 O at 1.88 to 2.26 Å, where W had 6 O at 1.80 to 2.17 Å.", "O₂ is taken as no richer than at 1000 K and 1 bar, and all else is at 0 K. With the Fermi level less than 0.88 eV below the conduction-band bottom its energy is below zero, so it would form until it had pushed the Fermi level back."]}, "run_times": {"this_property": ["Our DFT code, r²SCAN single point (24 atoms, 36 k-points): 14 s on 4 vCPUs (AMD EPYC).", "Our DFT code, HSE06 single point with band energies (24 atoms, 54 k-points, bands at 4 k-points): 4.3 min on 16 vCPUs (AMD EPYC).", "Our DFT code, r²SCAN single point with band energies (24 atoms, 90 k-points, bands at 4 k-points): 10 s on 16 vCPUs (AMD EPYC).", "Our DFT code, r²SCAN DFPT Γ-point phonons, permittivity and Born charges with their ground state (24 atoms, 80 k-points, further k-points of its own for the field's response): 4.9 min on 16 vCPUs (AMD EPYC).", "pydefect, finite-size charge corrections, 7 runs: 2 to 3 s each on 4 vCPUs, summing to 15 s.", "Our DFT code, r²SCAN single point, 2 runs (96 atoms, 1 k-point): 37 s and 63 s (charged cell) on 4 vCPUs (Intel Xeon).", "Its runs, timed or not, include those on the perfect crystal, and any on an element, but not those behind its hull of competing phases."]}}